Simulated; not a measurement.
{"formula": "MnAuInTe3", "space_group": "Cmcm", "property": "Bader charges", "method": {"name": "r²SCAN+rVV10, with Bader's analysis of the density", "program": "our DFT code", "known_error": "In our tests on over 100 crystals, our DFT code's and VASP's mean charges of an element differed by 0.01 e in the median, and by about 0.3 e at most, in perchlorates, where our DFT code's match a calculation with all the electrons."}, "notes": ["Sites are numbered by element in the order of the structure's list, and are given only where an element's atoms differ by 0.05 e or more.", "A Bader charge is not an oxidation state: in a salt it's usually smaller, and in an alloy it also counts how the atoms share the space.", "Our own script averages the atoms' charges, and gives any maximum of the density on a bond between two like atoms of a non-metal or metalloid to those atoms.", "Electrons between the atoms, as in an electride, count as an atom's unless the density has a maximum there.", "The values leave out spin–orbit coupling.", "The remaining notes are on the crystal's structure and ground state.", "r²SCAN+rVV10 can give a metal moments that are too large, or that the real one lacks, and can choose the wrong order."], "values": {"mean_charges_e": {"Mn": 0.94, "Au": -0.38, "In": 0.77, "Te": -0.44}, "charges_of_unlike_sites_e": {"Te1": -0.57, "Te2": -0.38}, "mean_basin_volumes_Å3": {"Mn": 13.3, "Au": 25.1, "In": 21.2, "Te": 32.9}}, "structure": {"cell": {"a": 4.081, "b": 13.506, "c": 11.48}, "sites": [["Mn", "4a", 0, 0, 0], ["Au", "4c", 0, 0.3445, 0.25], ["In", "4c", 0, 0.7012, 0.25], ["Te", "4c", 0, 0.0401, 0.25], ["Te", "8f", 0, 0.3639, 0.0211]], "relaxed_in": "r²SCAN+rVV10", "starting_structure": "a calculated one from the Open Quantum Materials Database"}, "ground_state": {"method": "r²SCAN+rVV10", "program": "our DFT code", "energy_above_hull_meV_per_atom": 73, "magnetic_order": "ferromagnetic"}, "notes_on_the_results": {"notes": ["The remaining notes are on the crystal's structure and ground state.", "The crystal's relaxation began in space group Pnma with 24 atoms in the primitive cell, and ended within 0.03 Å of the higher symmetry of space group Cmcm."]}, "run_times": {"this_property": ["Our DFT code, r²SCAN+rVV10 single point with Bader charges (24 atoms, 168 k-points, spin-polarised): 2.2 min on 16 vCPUs (AMD EPYC)."]}}